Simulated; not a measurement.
{"formula": "AgI", "space_group": "F-43m", "property": "relaxed structure and ground state", "method": {"name": "r²SCAN0", "program": "dft", "in_general": "The crystal is relaxed with density functional theory in a plane-wave PAW code, using r²SCAN0, a hybrid of r²SCAN with a quarter of exact exchange, with spin. DFT starts from a learned potential's guess (PET-MAD or PET-OMat) where that lies near the starting structure, and from the starting structure too where the guess goes far. A few collinear magnetic orders are tried wherever a moment survives, and the relaxation keeps the starting symmetry unless such an order lowers it. All this is at 0 K, for perfectly ordered crystals, without zero-point energy, spin–orbit coupling, a Hubbard U or long-range dispersion forces. Here r²SCAN relaxes each crystal first and searches its magnetic orders. r²SCAN0 then relaxes it again on a coarser k-mesh, and its energy is corrected to the usual mesh by the change that r²SCAN shows between the two. In HSE06, where we tested it, that leaves an error of about 2 meV per atom in an insulator, and up to 20 in a metal. Where both functionals give a crystal no moments and a gap of over 0.15 eV, and r²SCAN shows that the coarser mesh displaces its structure, that is corrected in the same way.", "caveats": ["Spin–orbit coupling, which is left out, may narrow this gap. In our tests on 207 iodides, pooled over methods from PBE and r²SCAN to hybrids and G₀W₀, it took 0.2 eV off the gap in the median, and up to 0.5."]}, "values": {"volume_Å3_per_atom": 35.84, "density_g_per_cm3": 5.44, "formation_energy_eV_per_atom": -0.463, "band_gap_eV": 3.45, "least_direct_gap_eV": 3.45, "magnetic_order": "none"}, "structure": {"cell": {"a": 6.594}, "sites": [["Ag", "4a", 0, 0, 0], ["I", "4c", 0.25, 0.25, 0.25]], "relaxed_in": "r²SCAN0", "starting_structure": "a measured one from the Crystallography Open Database", "before_relaxation": {"space_group": "F-43m", "cell": {"a": 6.499}, "sites": [["Ag", "4a", 0, 0, 0], ["I", "4c", 0.25, 0.25, 0.25]]}}, "measured": ["Measured at an unlisted temperature: a = 6.499 Å (Hull and Keen, Physical Review B, 1999; COD 9011693). The relaxed volume is 4.5% larger."], "notes_on_the_results": {"notes": ["Relaxed AgI: space group F-43m, 2 atoms in the primitive cell, 35.84 Å³ per atom, 5.44 g/cm³", "Neighbours: Ag has 4 I at 2.86 Å [AgI₄ tetrahedron]. I has 4 Ag at 2.86 Å.", "Formation energy: −0.463 eV per atom, from fcc Ag (space group Fm-3m) and solid I₂ (space group Cmce).", "Magnetism: no moments.", "r²SCAN had relaxed the crystal to 35.55 Å³ per atom.", "Band gap (r²SCAN0): 3.45 eV, direct, at Γ. Spin–orbit coupling, which is left out, may narrow this gap. In our tests on 207 iodides, pooled over methods from PBE and r²SCAN to hybrids and G₀W₀, it took 0.2 eV off the gap in the median, and up to 0.5. On this structure r²SCAN's gap is 1.82 eV, and direct."]}, "run_times": {"this_calculation": ["r²SCAN single point, 3 runs (2 atoms): from 1 s (8×8×8 k-mesh) to 3 s (5×5×5 k-mesh, spin-polarised) on 4 vCPUs (AMD EPYC), summing to 5 s.", "r²SCAN relaxation, 2 runs (2 atoms, 3 steps): 4 s (8×8×8 k-mesh) and 7 s (5×5×5 k-mesh) on 4 vCPUs.", "r²SCAN0 relaxation (2 atoms, 4×4×4 k-mesh, 3 steps): 10 s on 16 vCPUs (AMD EPYC).", "r²SCAN single point with band energies, 2 runs (2 atoms, 5×5×5 k-mesh): 1 s (bands at 2 k-points) and 4 s (bands at 47 k-points) on 4 vCPUs.", "r²SCAN0 single point (2 atoms, 5×5×5 k-mesh): 3 s on 16 vCPUs (AMD EPYC).", "Together these used 4.9 vCPU-minutes."]}}